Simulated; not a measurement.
{"formula": "Zr5CN4", "space_group": "R-3m", "property": "relaxed structure and formation energy", "method": {"name": "r²SCAN", "program": "dft", "known_error": "On compounds other than oxides and halides in our tests, it missed measured formation enthalpies by 0.06 eV per atom and volumes by 1.6% on average. Its competing phases and elements may have used any of our builds. Put on one zero, their energies agreed within 0.13 meV per atom in nine of ten, but about one magnetic run in fifty ended in another state."}, "notes": ["A learned potential took the relaxation's first steps, and DFT finished it. No distortion of lower symmetry was looked for, except any that an order of spins or orbitals brings, so the crystal may be unstable against one.", "The hull is built from a list of measured and predicted phases of these elements, in the same method. Most of those were relaxed by a learned potential and then loosely by DFT, which in a few left the potential's cell as it was.", "In our tests the cohesive energies of 22 transition metals missed by 0.4 eV per atom on average, and a compound carries its elements' errors in proportion.", "The states at the Fermi level are averaged over about 0.1 eV.", "A label such as Zr1 counts that element's sites, in the structure's order.", "The formation energy is relative to ω-Zr (lower in r²SCAN than its usual form), graphite and N₂ molecules."], "values": {"formation_energy_eV_per_atom": -1.77, "energy_above_hull_meV_per_atom": 16, "cohesive_energy_eV_per_atom": 7.29, "band_gap_eV": 0.0, "states_at_fermi_level_per_eV_per_atom": 0.29, "unenhanced_sommerfeld_coefficient_mJ_per_K2_per_mol_of_atoms": 0.69, "density_g_per_cm3": 7.09, "volume_Å3_per_atom": 12.27, "magnetic_order": "none", "dimensions_of_bonding": 3, "is_polar": false, "nearest_neighbours_Å": {"Zr–N": 2.29, "Zr–C": 2.3}, "neighbours": {"Zr1": "6 N at 2.31 Å and 12 Zr (6 at 3.23 and 6 at 3.27 Å) [ZrN₆ octahedron]", "Zr2": "3 C at 2.30 Å, 3 N at 2.35 Å and 12 Zr (3 at 3.25, 6 at 3.27 and 3 at 3.29 Å) [ZrC₃N₃ octahedron]", "Zr3": "6 N at 2.29 Å and 12 Zr (3 at 3.23, 6 at 3.27 and 3 at 3.29 Å) [ZrN₆ octahedron]", "C": "6 Zr at 2.30 Å", "N1": "6 Zr (3 at 2.29 and 3 at 2.35 Å)", "N2": "6 Zr (3 at 2.29 and 3 at 2.31 Å)"}, "lowest_mixture_of_other_formulas": [{"formula": "Zr3CN2", "space_group": "Immm", "share_of_atoms": 0.6, "formation_energy_eV_per_atom": -1.675, "structure_is_from": "Alexandria"}, {"formula": "ZrN", "space_group": "P6_3/mmc", "share_of_atoms": 0.4, "formation_energy_eV_per_atom": -1.953, "structure_is_from": "our own calculations"}], "energy_above_that_mixture_meV_per_atom": 16}, "structure": {"cell": {"a": 3.266, "c": 39.857}, "sites": [["Zr", "3a", 0, 0, 0], ["Zr", "6c", 0, 0, 0.1998], ["Zr", "6c", 0, 0, 0.3992], ["C", "3b", 0, 0, 0.5], ["N", "6c", 0, 0, 0.0984], ["N", "6c", 0, 0, 0.2999]], "relaxed_in": "r²SCAN", "before_relaxation": {"source": "a calculated one, made by putting other elements into a structure from the Materials Project or the Crystallography Open Database and relaxing it with the learned potential PET-OMat", "space_group": "R-3m", "cell": {"a": 3.269, "c": 39.985}, "sites": [["Zr", "3a", 0, 0, 0], ["Zr", "6c", 0, 0, 0.1998], ["Zr", "6c", 0, 0, 0.3993], ["C", "3b", 0, 0, 0.5], ["N", "6c", 0, 0, 0.0986], ["N", "6c", 0, 0, 0.3001]]}}, "notes_on_the_results": {"notes": ["Through their 6 N, Zr1 and Zr3 each share edges with 12 Zr, and corners with 6 Zr (Zr–N–Zr 178 to 179°). Through its 3 C and 3 N, Zr2 shares edges with 12 Zr, and corners with 6 Zr (Zr–C/N–Zr 178 to 180°).", "Another structure of this formula, one from Alexandria in space group I4/m, lies 13 meV per atom below the crystal. That structure has a formation energy of −1.783 eV per atom and 12.3 Å³ per atom, and is listed with 10 atoms in its primitive cell. On its own mesh of k-points, that structure's gap is zero in r²SCAN.", "The ZrN in the mixture lies 16 meV per atom below a measured form, which is in space group Fm-3m (COD 1538058).", "No lower state came from starting with parallel spins.", "Its electrons could fill whole bands, but these overlap the next by at least 1.63 eV."]}, "run_times": {"relaxation_and_ground_state": ["The learned potential PET-MAD, first guess at the structure, which DFT may not use (10 atoms): 19 s on 4 vCPUs (AMD EPYC).", "r²SCAN single point, 5 runs (10 atoms): from 4 s (289 k-points, light settings) to 10 s (675 k-points) on 4 vCPUs, summing to 37 s.", "r²SCAN relaxation, 2 runs (10 atoms): 7 s (361 k-points, 5 steps) and 8 s (675 k-points, 4 steps) on 16 vCPUs (AMD EPYC).", "r²SCAN single point with band energies (10 atoms, 361 k-points, bands at 165 k-points): 7 s on 16 vCPUs (AMD EPYC).", "Together these used 9.6 vCPU-minutes."]}}